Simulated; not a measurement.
{"formula": "Ca3Y3Ge4", "space_group": "Amm2", "property": "relaxed structure and formation energy", "method": {"name": "r²SCAN", "program": "dft", "known_error": "On alloys and other crystals with few anions or none in our tests, it missed measured formation enthalpies by 0.05 eV per atom and volumes by 1.5% on average. Its competing phases and elements may have used any of our builds. Put on one zero, their energies agreed within 0.13 meV per atom in nine of ten, but about one magnetic run in fifty ended in another state."}, "notes": ["A learned potential took the relaxation's first steps, and DFT finished it. No distortion of lower symmetry was looked for, except any that an order of spins or orbitals brings, so the crystal may be unstable against one.", "The hull is built from a list of measured and predicted phases of these elements, in the same method. Most of those were relaxed by a learned potential and then loosely by DFT, which in a few left the potential's cell as it was.", "In our tests the cohesive energies of 22 transition metals missed by 0.4 eV per atom on average, and a compound carries its elements' errors in proportion.", "The states at the Fermi level are averaged over about 0.1 eV.", "A label such as Ca1 counts that element's sites, in the structure's order.", "The formation energy is relative to fcc Ca, hcp Y (ferromagnetic in r²SCAN, unlike the real metal; the moments lower that metal by about 40 meV per Y atom) and diamond Ge.", "Our list of phases has no other structure of this formula, so none was compared."], "values": {"formation_energy_eV_per_atom": -0.79, "energy_above_hull_meV_per_atom": 88, "cohesive_energy_eV_per_atom": 4.2, "band_gap_eV": 0.0, "states_at_fermi_level_per_eV_per_atom": 0.44, "unenhanced_sommerfeld_coefficient_mJ_per_K2_per_mol_of_atoms": 1.03, "density_g_per_cm3": 4.46, "volume_Å3_per_atom": 25.21, "magnetic_order": "none", "dimensions_of_bonding": 3, "is_polar": true, "nearest_neighbours_Å": {"Ge–Ge": 2.53, "Ca–Ge": 3.02, "Y–Ge": 3.08}, "neighbours": {"Ca1": "6 Ge at 3.19 Å and 4 Ca at 3.51 Å", "Ca2": "4 Ge at 3.02 to 3.08 Å, 2 Ca at 3.51 Å and 6 Y (2 at 3.56, 2 at 3.57 and 2 at 3.58 Å)", "Y1 and Y2": "6 Ge at 3.08 to 3.16 Å and 4 Ca at 3.56 to 3.58 Å", "Ge1 and Ge3": "1 Ge at 2.53 to 2.56 Å, 4 Ca at 3.02 to 3.19 Å and 4 Y at 3.08 to 3.12 Å", "Ge2": "1 Ge at 2.53 Å, 2 Ca at 3.03 Å and 6 Y (2 at 3.10 and 4 at 3.16 Å)"}, "shortest_distances_of_other_pairs_Å": {"Y–Y": 3.74}, "lowest_mixture_of_other_formulas": [{"formula": "Y4Ge3", "space_group": "I-43d", "share_of_atoms": 0.525, "formation_energy_eV_per_atom": -1.013, "structure_is_by_analogy": true}, {"formula": "Ca2Ge", "space_group": "Pnma", "share_of_atoms": 0.375, "formation_energy_eV_per_atom": -0.723, "structure_is_from": "the Materials Project"}, {"formula": "CaGe", "space_group": "Cmcm", "share_of_atoms": 0.1, "formation_energy_eV_per_atom": -0.757, "structure_is_from": "the Materials Project"}], "energy_above_that_mixture_meV_per_atom": 88}, "structure": {"cell": {"a": 4.345, "b": 10.677, "c": 10.867}, "sites": [["Ca", "2a", 0, 0, 0], ["Ca", "4e", 0.5, 0.247, 0.0747], ["Y", "2a", 0, 0, 0.6515], ["Y", "4d", 0, 0.1751, 0.3263], ["Ge", "2b", 0.5, 0, 0.2153], ["Ge", "2b", 0.5, 0, 0.4481], ["Ge", "4e", 0.5, 0.1199, 0.8199]], "relaxed_in": "r²SCAN", "before_relaxation": {"source": "a calculated one from the Alexandria database", "space_group": "Amm2", "cell": {"a": 4.323, "b": 10.76, "c": 10.926}, "sites": [["Ca", "2a", 0, 0, 0], ["Ca", "4e", 0.5, 0.2472, 0.0747], ["Y", "2a", 0, 0, 0.651], ["Y", "4d", 0, 0.1751, 0.3266], ["Ge", "2b", 0.5, 0, 0.2147], ["Ge", "2b", 0.5, 0, 0.4488], ["Ge", "4e", 0.5, 0.1206, 0.8198]]}}, "notes_on_the_results": {"notes": ["No lower state came from starting with parallel spins. The first, coarse run had moments, which died in the relaxation."]}, "run_times": {"relaxation_and_ground_state": ["The learned potential PET-MAD, first guess at the structure, which DFT may not use (10 atoms): 16 s on 4 vCPUs (AMD EPYC).", "r²SCAN single point, 5 runs (10 atoms): from 11 s (128 k-points, light settings) to 29 s (128 k-points, spin-polarised, light settings) on 4 vCPUs (AMD EPYC), summing to 2.0 min.", "r²SCAN relaxation (10 atoms, 168 k-points, spin-polarised, 5 steps): 28 s on 16 vCPUs (AMD EPYC).", "r²SCAN single point with band energies (10 atoms, 180 k-points, bands at 156 k-points): 12 s on 16 vCPUs (AMD EPYC).", "Together these used 20 vCPU-minutes."]}}